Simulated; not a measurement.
{"material": "perovskite SrTiO₃ with 7 Sn for Ti in 8 formula units, with its cations in a quasi-random order, stress-free", "wanted": "its permittivity, soft modes and gap, as a capacitor's dielectric", "series": ["perovskite SrTiO₃ with 7 M for Ti in 8 formula units, with its cations in a quasi-random order, stress-free: M changes", "perovskite SrTiO₃ with n times 1 Sn for Ti, with its cations in a quasi-random order, stress-free: the share changes", "perovskite ATiO₃ with 7 Sn for Ti in 8 formula units, with its cations in a quasi-random order, stress-free: A changes"], "method": "Plane-wave PAW DFT in VASP 6.6.1 (a patched build, r10), at 0 K and without spin, in a neutral periodic cell, Sr₈TiSn₇O₂₄. It has a cutoff of 600 eV, mostly the GW potentials, a correction for Pulay stress, and 8 k-points, moved a quarter of a step off Γ. Its cations' order is the one in that cell whose pair correlations are nearest to a random alloy's. The learned potential PET-MAD searched for distortions from 34 shaken starts, and PBEsol relaxed its lowest minimum. Each functional relaxed the atoms and the lattice itself, and went on downhill wherever a vibration at Γ was unstable, alone or with a strain, whose stiffness was taken from the learned potential. So only distortions with this cell's period were tried. Force constants are by central differences: along all 117 directions in PBEsol, and along the soft and polar ones (28 in r²SCAN+rVV10 and 20 in the LDA) in the others, with PBEsol's between the rest. Optical permittivities and Born charges are by perturbation theory, which VASP doesn't have for meta-GGAs. So each permittivity that is labelled r²SCAN+rVV10 has that functional's structure and forces, but PBEsol's optical part and Born charges on that structure. For fields of 1 MV/cm, the atoms are relaxed at fixed strain under the field's forces on their zero-field Born charges, with the symmetry that the field leaves. Gaps are on a finer mesh through Γ. A hybrid's is for the r²SCAN+rVV10 structure, as PBEsol's gap there plus the hybrid's change from it on a coarse mesh. The dielectric-dependent hybrid is PBE0 with its share of exact exchange set to 1 over PBEsol's mean optical permittivity there.", "definitions": "Permittivities are relative and at fixed strain, for one domain with classical ions at 0 K, and have no part from moving walls, hopping defects or carriers. a, b and c are the conventional axes of the ideal perovskite structure, as this cell deforms them. Where it shears them, values along a, b and c are along the three perpendicular directions that lie nearest to them. A mean is a third of the trace. A numerical range is for every force constant being 0.1 eV/Å² stiffer or softer, and a permittivity is given as over a value where a direction that carries a dipole is too flat to resolve. The permittivity between two fields is the change in electric displacement over the change in field, each applied to the relaxed cell. An axis's soft mode is the lowest transverse vibration that gives at least a tenth of the ions' permittivity along it, or else the one that gives most. Where several give about a tenth, a slight change in the forces can change which that is. A negative frequency is an imaginary one. A polar distortion is one that allows a polarisation which the ions on their ideal sites wouldn't, and may be only a dopant's off-centring. Shifts are from the nearest ideal sites, less the anions' mean shift. Their polarisation has no part from the electrons, and includes that of the atoms that move around a dopant or vacancy, which isn't ferroelectricity. Space groups hold within 0.012 Å, and coordinations are Hoppe's effective ones. A cell's framework is the bonds of the cations on Ti's sites, up to 1.3 times each one's mean length. The cell counts as its phase while it keeps most of the ideal framework's bonds, gains few others, and keeps roughly its shape, so it may be tilted, distorted, or rebuilt around a dopant.", "known_errors": ["Against measurements, where the first method is judged by marks that were set beforehand. In these checks alone, a cell with any polar distortion counts as having a 1/ε of 0, since none of the measured crystals is ferroelectric.", "1/ε of zirconates, hafnates, scandates and like perovskites at room temperature, in r²SCAN+rVV10, PBEsol and the LDA: 22 values are off by a mean 10%, 13% and 11%, or with signs −2.5%, −8% and −2.3% (mark 20%). That passes.", "1/ε between undoped oxides or their axes, in r²SCAN+rVV10, PBEsol and the LDA: 20 changes are off by 23%, 24% and 26% of their mean size (mark 50%); the sign is right in 20, 20 and 20 of 20 (mark 80%). That passes. Scored again afterwards, with each polar cell's own permittivity: 20 changes are off by 24%, 26% and 26% of their mean size; the sign is right in 20, 19 and 20 of 20.", "1/ε with doping or alloying, in rutile, perovskites and MgO, where Al in rutile has only a sign, in r²SCAN+rVV10, PBEsol and the LDA: 7 changes are off by 132%, 122% and 136% of their mean size (mark 50%); the sign is right in 8, 5 and 7 of 10 (mark 80%). That misses. Scored again afterwards, with each polar cell's own permittivity: 7 changes are off by 62%, 72% and 63% of their mean size; the sign is right in 8, 6 and 7 of 10.", "The permittivity in a field has no check against measurements for such oxides.", "Undoped oxides' soft modes at room temperature, in r²SCAN+rVV10, PBEsol and the LDA: 11 values are off by a mean 17%, 27% and 15%, or with signs −14%, −27% and −9% (mark 15%). That misses.", "Undoped oxides' lattice constants at room temperature, in r²SCAN+rVV10, PBEsol and the LDA: 12 values are off by a mean 0.2%, 0.3% and 1.2%, or with signs −0.2%, −0.3% and −1.2% (mark 0.5%). That passes.", "Undoped oxides' optical permittivity, which for the first method is PBEsol's on its structure, in r²SCAN+rVV10, PBEsol and the LDA: 7 values are off by a mean 15%, 16% and 15%, or with signs 15%, 16% and 15% (mark 10%). That misses.", "Undoped oxides' gaps, mostly optical ones, in HSE06, the dielectric-dependent hybrid, r²SCAN+rVV10, PBEsol and the LDA: 18 values are off by a mean 8%, 6%, 29%, 42% and 40%, or with signs −2.6%, 3.0%, −29%, −42% and −40% (mark 10%); 11 changes are off by 38%, 20%, 38%, 48% and 43% of their mean size (mark 50%); the sign is right in 10, 11, 10, 9 and 10 of 11 (mark 80%). That passes.", "Undoped SrTiO₃ is slightly ferroelectric here in r²SCAN+rVV10 and PBEsol, but not in the LDA, so a change that undoes this can raise its permittivity. The real crystal isn't polar even when cold, because of its ions' quantum motion, which is left out here.", "A ferroelectric cell's permittivity is that of one frozen domain. So a dopant or strain that makes it more polar can lower it here, and yet raise it at room temperature, by bringing the Curie point nearer. No such permittivity has a check against measurements.", "A finer k-mesh moved a soft mode's force constant by up to 0.1 eV/Å² in rutile, anatase and SrTiO₃, which is about 3% of a permittivity of 100, and 30% of one of 1,000. Equivalent axes can differ by as much. Four cases were repeated whole on finer meshes, which moved their gaps by under 1%.", "In the first 63 repeats in Quantum ESPRESSO, with other potentials, PBEsol's 1/ε differed by a median 3%. Soft crystals differed more: KTaO₃'s permittivity was about 330 here and 2,500 there, and BaO's 109 and 75.", "A doped cell is one arrangement, and not an average over them. So the arrangement, and the cell's shape, can decide the sign of a change, and of a trend with the share.", "The learned potential slightly favours polar forms. Of the first 135 cells that were searched again from another seed, two ended lower, by 1 and 4 meV per formula unit. "], "static_permittivity_along_a_b_c": {"r²SCAN+rVV10": [20.8, 20.6, 20.2], "PBEsol": [22.4, 23.0, 21.5], "LDA": [20.3, 20.8, 19.5]}, "mean_static_permittivity": {"r²SCAN+rVV10": 20.5, "PBEsol": 22.3, "LDA": 20.2}, "principal_static_permittivities": {"r²SCAN+rVV10": [18.7, 19.9, 23.0], "PBEsol": [20.4, 21.9, 24.6], "LDA": [18.6, 19.8, 22.2]}, "optical_permittivity_along_a_b_c": {"PBEsol on the r²SCAN+rVV10 structure": [4.55, 4.54, 4.55], "PBEsol": [4.59, 4.58, 4.6], "LDA": [4.49, 4.48, 4.5]}, "along b (the most polarisable axis in PBEsol)": {"static_permittivity's_numerical_range": {"r²SCAN+rVV10": [20.2, 21.0], "PBEsol": [22.4, 23.6], "LDA": [20.4, 21.3]}, "permittivity_between_fields_of_±1_MV_per_cm": {"r²SCAN+rVV10": 20.6, "PBEsol": 22.9, "LDA": 20.8}, "polarisation_gained_in_each_field_uC_per_cm2": {"r²SCAN+rVV10": [1.74, 1.74], "PBEsol": [1.94, 1.94], "LDA": [1.75, 1.75]}, "energy_stored_in_each_field_J_per_cm3": {"r²SCAN+rVV10": [0.87, 0.87], "PBEsol": [0.97, 0.97], "LDA": [0.88, 0.88]}}, "soft_mode_along_a_b_c_per_cm": {"r²SCAN+rVV10": [107, 152, 250], "PBEsol": [147, 143, 238], "LDA": [218, 149, 247]}, "its_share_of_the_ions'_permittivity": {"r²SCAN+rVV10": [0.09, 0.13, 0.08], "PBEsol": [0.09, 0.15, 0.12], "LDA": [0.11, 0.16, 0.1]}, "the_cell's_lowest_and_highest_optical_vibration_per_cm": {"PBEsol": [74, 730]}, "gap_eV": {"r²SCAN+rVV10": 3.13, "PBEsol": 2.4, "LDA": 2.68, "HSE06": 4.12, "dielectric-dependent hybrid": 4.58}, "dielectric-dependent_hybrid's_share_of_exact_exchange": 0.22, "space_group": {"r²SCAN+rVV10": "P-1", "PBEsol": "P-1", "LDA": "P-1"}, "a_b_c_A": {"r²SCAN+rVV10": [4.021, 4.016, 4.022], "PBEsol": [4.025, 4.02, 4.028], "LDA": [3.988, 3.982, 3.99]}, "angles_deg": {"r²SCAN+rVV10": [90.1, 89.9, 89.9], "PBEsol": [90.1, 90.1, 89.9], "LDA": [90.1, 90.1, 89.9]}, "volume_per_formula_unit_A3": {"r²SCAN+rVV10": 64.95, "PBEsol": 65.17, "LDA": 63.35}, "mean_polar_shift_of_Ti_along_a_b_c_A": {"r²SCAN+rVV10": [0.0, 0.0, 0.0], "PBEsol": [0.0, 0.0, 0.0], "LDA": [0.0, 0.0, 0.0]}, "mean_angle_at_the_anions_that_join_octahedra_deg": {"r²SCAN+rVV10": 159.8, "PBEsol": 157.6, "LDA": 157.3}, "what_explains_them_in_r²SCAN+rVV10": {"by_element": {"Sr": {"mean_bond_A": 2.689, "shortest_bond_A": 2.495, "coordination": 8.8, "largest_shift_A": 0.16, "mean_PBEsol_born_charge_along_a_b_c_e": [2.54, 2.51, 2.56]}, "Sn": {"mean_bond_A": 2.052, "shortest_bond_A": 2.039, "coordination": 6.0, "largest_shift_A": 0.0, "mean_PBEsol_born_charge_along_a_b_c_e": [4.39, 4.39, 4.39]}, "Ti": {"mean_bond_A": 1.976, "shortest_bond_A": 1.974, "coordination": 6.0, "largest_shift_A": 0.0, "mean_PBEsol_born_charge_along_a_b_c_e": [5.89, 5.93, 5.95]}, "O": {"largest_shift_A": 0.44, "mean_PBEsol_born_charge_along_a_b_c_e": [-2.37, -2.36, -2.38]}}, "framework's_bonds": {"ideal": 48, "lost": 0, "new": 0}, "valence_edge": {"over_the_mean_potential_at_the_oxygen_cores_eV": 121.87, "elements'_shares": {"O": 0.96}}, "conduction_edge": {"over_the_mean_potential_at_the_oxygen_cores_eV": 125.01, "elements'_shares": {"O": 0.48, "Sn": 0.45}}}, "changes": {"from": "perovskite SrTiO₃, stress-free", "1000 over the mean static permittivity": {"r²SCAN+rVV10": 47.2, "PBEsol": 41.7, "LDA": 48.0, "methods_agree_on_the_sign": "yes"}, "the permittivity between fields of ±1 MV/cm along the most polarisable axis": {"r²SCAN+rVV10": -218.4, "PBEsol": -244.1, "LDA": -174.2, "methods_agree_on_the_sign": "yes"}, "the gap, in eV": {"r²SCAN+rVV10": 0.75, "PBEsol": 0.28, "LDA": 0.7, "HSE06": 0.63, "dielectric-dependent hybrid": 1.16, "methods_agree_on_the_sign": "yes"}}, "r²SCAN+rVV10_structure": {"cell_A": [[8.041, 0.007, 0.005], [0.007, 8.032, -0.009], [0.005, -0.009, 8.045]], "fractional_positions": {"Sr": "0.9943 0.9972 0.0121; 0.9907 0.9974 0.5141; 0.0121 0.5034 0.9847; 0.0158 0.5041 0.4971; 0.4842 0.9959 0.0029; 0.4879 0.9966 0.5153; 0.5093 0.5026 0.9859; 0.5057 0.5028 0.4879", "Sn": "0.2500 0.2500 0.2500; 0.2500 0.2500 0.7500; 0.2500 0.7500 0.2500; 0.7500 0.2500 0.2500; 0.7500 0.2500 0.7500; 0.7500 0.7500 0.2500; 0.7500 0.7500 0.7500", "Ti": "0.2500 0.7500 0.7500", "O": "0.2142 0.2229 0.9994; 0.0006 0.2100 0.2844; 0.2936 0.9995 0.2699; 0.2858 0.2771 0.5006; 0.0004 0.2784 0.7136; 0.2293 0.9936 0.7245; 0.2289 0.7737 0.9936; 0.0005 0.7902 0.2734; 0.2064 0.5005 0.2301; 0.2711 0.7263 0.5064; 0.0064 0.7252 0.7288; 0.2707 0.5064 0.7755; 0.7852 0.2893 0.9997; 0.4994 0.2900 0.2156; 0.7194 0.9995 0.2049; 0.7148 0.2107 0.5003; 0.4996 0.2216 0.7864; 0.7822 0.9996 0.7837; 0.7738 0.7099 0.9995; 0.4995 0.7098 0.2266; 0.7806 0.5005 0.2951; 0.7262 0.7901 0.5005; 0.4936 0.7748 0.7712; 0.7178 0.5004 0.7163"}}, "run_times": ["a search with the learned potential PET-MAD, 3 runs (20 to 40 atoms): 63 to 157 s each on 16 vCPUs (AMD EPYC, Intel Xeon).", "PBEsol relaxation in VASP, 2 runs (40 atoms): 397 to 508 s each on 32 vCPUs (AMD EPYC).", "PBEsol forces on displaced atoms in VASP, 8 runs (40 atoms): 1,258 to 2,575 s each on 32 vCPUs (AMD EPYC, Intel Xeon).", "r²SCAN+rVV10 relaxation in VASP (40 atoms): 1,228 s on 32 vCPUs (AMD EPYC).", "PBEsol permittivity and Born charges by perturbation theory in VASP, 2 runs (40 atoms): 2,410 to 6,739 s each on 32 vCPUs (AMD EPYC).", "r²SCAN+rVV10 forces on displaced atoms in VASP, 13 runs (40 atoms): 764 to 1,747 s each on 32 vCPUs (AMD EPYC, Intel Xeon).", "r²SCAN+rVV10 relaxation under constant forces in VASP (40 atoms): 1,167 s on 32 vCPUs (AMD EPYC).", "r²SCAN+rVV10 levels on a fine mesh in VASP (40 atoms): 1,208 s on 32 vCPUs (AMD EPYC).", "PBEsol relaxation under constant forces in VASP (40 atoms): 345 s on 32 vCPUs (AMD EPYC).", "PBEsol levels on a fine mesh in VASP, 2 runs (40 atoms): 551 to 918 s each on 32 vCPUs (AMD EPYC).", "LDA relaxation in VASP (40 atoms): 485 s on 32 vCPUs (AMD EPYC).", "LDA forces on displaced atoms in VASP, 3 runs (40 atoms): 647 to 1,242 s each on 32 vCPUs (AMD EPYC).", "LDA permittivity and Born charges by perturbation theory in VASP (40 atoms): 4,716 s on 32 vCPUs (AMD EPYC).", "LDA relaxation under constant forces in VASP (40 atoms): 283 s on 32 vCPUs (Intel Xeon).", "LDA levels on a fine mesh in VASP (40 atoms): 698 s on 32 vCPUs (Intel Xeon).", "HSE06 single point in VASP, 3 runs (20 to 40 atoms): 371 to 1,338 s each on 32 vCPUs (AMD EPYC, Intel Xeon).", "dielectric-dependent hybrid single point in VASP (40 atoms): 1,012 s on 32 vCPUs (AMD EPYC).", "PBEsol relaxation in VASP, 4 runs (20 atoms): 125 to 316 s each on 16 vCPUs (AMD EPYC, Intel Xeon).", "PBEsol forces on displaced atoms in VASP, 4 runs (20 atoms): 845 to 1,289 s each on 16 vCPUs (AMD EPYC).", "r²SCAN+rVV10 relaxation in VASP, 3 runs (20 atoms): 293 to 1,237 s each on 16 vCPUs (AMD EPYC).", "PBEsol permittivity and Born charges by perturbation theory in VASP, 2 runs (20 atoms): 1,308 to 2,349 s each on 16 vCPUs (AMD EPYC).", "r²SCAN+rVV10 forces on displaced atoms in VASP, 6 runs (20 atoms): 593 to 982 s each on 16 vCPUs (AMD EPYC).", "LDA relaxation in VASP, 2 runs (20 atoms): 261 to 856 s each on 16 vCPUs (AMD EPYC).", "LDA forces on displaced atoms in VASP, 4 runs (20 atoms): 135 to 669 s each on 16 vCPUs (AMD EPYC).", "PBEsol levels on a fine mesh in VASP, 2 runs (20 atoms): 176 to 277 s each on 16 vCPUs (AMD EPYC)."]}